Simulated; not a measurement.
{"formula": "YPO4", "space_group": "I4_1/amd", "property": "the band gap in LAK, TASK, mTASK or HLE17, semilocal stand-ins for a hybrid", "method": {"name": "a meta-GGA made for gaps, starting from the crystal as relaxed in r²SCAN", "program": "VASP 6.6.1", "settings": {"functional": "TASK"}, "run_in": "TASK", "in_general": "Each meta-GGA is self-consistent on the ground state's structure and magnetic order, without spin–orbit coupling. Against measured gaps, our mean signed errors for s–p semiconductors and for insulators over 4.5 eV were: TASK +0.1 and −0.5 eV, mTASK +0.4 and +0.5, LAK −0.2 and −2.4, HLE17 −0.3 and −1.7, and r²SCAN −0.6 and −2.5. All were low for oxides with empty d shells, and TASK averaged −0.7 in oxides and fluorides. VASP gives the levels, and our own scripts find the band edges. Any check in GPAW calls Libxc through a wrapper of our own for LAK and HLE17, and makes some of its PAW files afresh."}, "structure": {"origin_choice": 2, "cell": {"a": 6.904, "c": 6.026}, "sites": [["Y", "4a", 0, 0.75, 0.125], ["P", "4b", 0, 0.25, 0.375], ["O", "16h", 0, 0.0754, 0.2157]], "relaxed_in": "r²SCAN", "starting_structure": "a measured one from the Crystallography Open Database"}, "values": {"band_gap_in_TASK_in_eV": 7.82, "excess_of_the_least_direct_gap_over_the_band_gap_in_TASK_in_eV": 0.21}, "notes_on_the_results": {"notes": ["Band gap in TASK, by VASP, on the structure that r²SCAN gave: 7.82 eV, indirect, from Γ to a point near k = (0.36, 0.36, 0). The least direct gap is 8.03 eV, at a point near k = (0.19, 0.19, 0). Here k is in the reciprocal axes of the conventional cell.", "Band gap in r²SCAN itself, by our DFT code in the ground state: 6.59 eV, indirect, from Γ to a point near k = (0.36, 0.36, 0)."]}, "run_times": {"this_calculation": ["VASP, TASK ground state and band-edge search (12 atoms, 4×4×4 k-mesh): 1.9 min on 16 vCPUs (AMD EPYC)."]}}